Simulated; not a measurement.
{"what": "The passage of one Bi atom through monolayer 1H-MoSe₂ with a vacancy of one Mo and all its six Se neighbours.", "series": ["Metals through monolayer 1H-MoSe₂ with a vacancy of one Mo and all its six Se neighbours (the metal changes)", "Bi through openings in monolayer 1H-MoSe₂ (the opening changes)"], "method": "Plane-wave PAW DFT in our DFT code, with a smooth cutoff about 450 eV, Gaussian smearing of 0.01 eV, a dipole correction and a search for lower electronic states at each minimum and top. Structures, and every value that names no other method, are from r²SCAN+rVV10 on Γ alone, at its own lattice constant. The values of HSE06+rVV10, rev-vdW-DF2, RPBE are single points at those structures, and not their own minima or saddles. HSE06's rVV10 has our DFT code's own fitted damping. RPBE has no dispersion. Each value under energies includes the change that r²SCAN+rVV10 gave on a Γ-centred 3×3 k-mesh. The periodic cell is neutral, with one guest, and the sheet free-standing, with no substrate, metal film or field. Energies are static, with no zero-point or thermal terms, and with collinear spin and no spin–orbit coupling.", "search": "The learned potential PET-MAD-S 1.6 proposed the structures: it dropped the atom on up to ten spots of each face (or of one, where they're alike) and put it at 16 random places in the sheet, all within 3.9 Å of the defect's middle. The minima and tops given here were then relaxed in r²SCAN+rVV10, with every atom free and the cell fixed, the tops by a climbing elastic band. The atom was also dropped into the widest channel in r²SCAN+rVV10 itself. The path is the lowest over all those hops, which may be joined through copies by symmetry. Hops that looked far lower than the highest weren't climbed. No path was tried on which the atom stays behind in place of one of the sheet's, so a lower route may exist.", "lab_check": "The barriers are unchecked, as we found no measured one for a metal's passage through a known opening. Against related measurements, mostly on supported sheets or bulk crystals, r²SCAN+rVV10 missed two of our marks. Taking a top under the free atom's energy plus 0.3 eV as passable, it gave 4 of 5 reported outcomes (3 of them inferred with DFT's help), but not the only one that was blocked, Au at bilayer silica. For K on graphene it gave a binding 46% (0.46 eV) stronger, and a height just over 7% lower, than those on graphite, against marks of 25% and 7%. It met our marks on 6 bond lengths in graphene's holes (1.2% off on average; 4 are EXAFS fits of N-doped carbon powders) and on adatoms' sites and magnetism (5 of 6 right, but not Co's site).", "known_errors": "The search can miss a lower path or minimum. A second one, with other random starts and twice the effort, moved 5 of 58 random cases' barriers by over 0.1 eV: one down by 0.4 eV (53%), and four up by 8 to 14%. Another learned potential led DFT to a barrier over 0.1 eV lower in 2 of 27 (by 4 to 5%), and to such a deeper minimum in 1 of 28 (by 7% of its binding). Cells about twice as large moved 10 barriers by 0.05 eV on average (1.5% of their mean, but 45% of the smallest), and their binding energies by up to 7%, though the cases that depend most on the k-mesh weren't among them. In 4 cases VASP, on the same structures, differed by up to 0.02 eV in the barrier (at most 8%) and up to 0.13 eV in the binding energy (29% of that one).", "definitions": "A minimum counts if the guest has pulled none of the sheet's atoms from its place and lies within 4.7 Å of the defect's axis, or else only where no other was found. A landing is the lowest such one that an atom dropped from that side relaxed into, which can lie within the sheet, or at which the proposed paths stopped at over 2.2 Å from the middle on that side, if the way from there has the same top. A barrier is the path's top over that landing, so it leaves out the energy to get away again afterwards. The binding energy is the free atom's and the empty sheet's, less that of the deepest minimum that counts, which needn't lie on the path. A height is over the sheet's middle plane, as that lies about the atom. The solid metal is rhombohedral Bi.", "empty_sheet": {"cell": "Mo26Se48", "unstrained_lattice_constant_A": 3.304, "faces_are_alike": true, "widest_straight_channel_radius_to_the_nuclei_A": 3.23, "cell_moment_muB": {"r²SCAN+rVV10": 4.0, "HSE06+rVV10": 4.0, "rev-vdW-DF2": 0.01, "RPBE": 4.0}, "highest_filled_and_lowest_empty_level_from_the_upper_vacuum_eV": {"r²SCAN+rVV10": [-5.34, -5.01], "HSE06+rVV10": [-5.64, -4.82]}, "about": "This is the lowest form that was found from starts near the plain cut. One whose atoms have hopped to other sites could be lower.", "largest_move_as_the_opening_relaxed_A": 0.41}, "free_atom_moment_muB": {"r²SCAN+rVV10": 3.0, "HSE06+rVV10": 3.0, "rev-vdW-DF2": 3.0, "RPBE": 3.0}, "outcome": "From above the atom relaxes as far as it does from below, so no barrier was found on the way in. What holds it back is the depth of its minimum. In r²SCAN+rVV10 the opening holds the atom 5.4 eV more tightly than the perfect sheet does, so getting away costs more than passing.", "energies": {"barrier_from_above_eV": {"r²SCAN+rVV10": 0.0}, "binding_energy_eV": {"r²SCAN+rVV10": 5.77, "HSE06+rVV10": 5.87, "rev-vdW-DF2": 6.12, "RPBE": 5.2}, "deepest_minimum_over_the_solid_metal_eV": {"r²SCAN+rVV10": -3.22}, "deepest_minimum_over_an_adatom_on_the_perfect_sheet_eV": {"r²SCAN+rVV10": -5.44, "HSE06+rVV10": -5.47, "rev-vdW-DF2": -5.72, "RPBE": -5.24}}, "agreement": {"binding_energy": "The 4 functionals span 0.92 eV (16% of r²SCAN+rVV10's value), and agree on the sign."}, "landing_from_above": {"height_A": 0.0, "nearest_neighbours_A": {"Mo": [3.02, 3.02, 3.06, 3.06, 3.14, 3.14]}, "guest_hirshfeld_moment_muB": 0.03, "guest_bader_charge_e": -0.29, "largest_move_of_a_sheet_atom_A": 0.24, "cell_moment_muB": {"r²SCAN+rVV10": 1.0, "HSE06+rVV10": 1.0, "rev-vdW-DF2": 1.0, "RPBE": 1.0}, "highest_filled_and_lowest_empty_level_from_the_upper_vacuum_eV": {"r²SCAN+rVV10": [-5.35, -5.15], "HSE06+rVV10": [-5.59, -5.06]}}, "structures": {"about": "Cartesian positions in Å, from r²SCAN+rVV10, of the guest and of 24 of the sheet's atoms about its way.", "cell": [[14.866, 8.583, 0.0], [-14.866, 8.583, 0.0], [0.0, 0.0, 17.0]], "empty": ["Mo 3.23 -0.29 0.00", "Se 4.89 -0.98 1.68", "Se 4.89 -0.98 -1.68", "Se -2.96 1.71 1.56", "Se -2.96 1.71 -1.56", "Mo -1.33 2.95 0.00", "Se -1.60 4.72 1.68", "Se -1.60 4.72 -1.68", "Mo 1.36 2.97 0.00", "Se 2.98 1.72 1.58", "Se 2.98 1.72 -1.58", "Se 1.60 4.74 1.69", "Se 1.60 4.74 -1.69", "Mo -1.89 -2.66 0.00", "Se 0.00 -3.44 1.58", "Se 0.00 -3.44 -1.58", "Mo 1.86 -2.65 0.00", "Se 3.29 -3.75 1.69", "Se 3.29 -3.75 -1.68", "Se -3.30 -3.76 1.69", "Se -3.30 -3.76 -1.69", "Se -4.89 -0.98 1.68", "Se -4.89 -0.98 -1.68", "Mo -3.22 -0.32 0.00"], "landing_from_above": ["Bi -0.05 0.03 0.00", "Mo 3.08 -0.14 0.00", "Se 4.80 -0.92 1.65", "Se 4.80 -0.92 -1.65", "Se -3.05 1.76 1.65", "Se -3.05 1.76 -1.65", "Mo -1.39 2.74 0.00", "Se -1.60 4.62 1.65", "Se -1.60 4.62 -1.65", "Mo 1.39 2.73 0.00", "Se 3.07 1.77 1.64", "Se 3.07 1.77 -1.64", "Se 1.59 4.61 1.65", "Se 1.59 4.61 -1.65", "Mo -1.67 -2.57 0.00", "Se 0.00 -3.55 1.64", "Se 0.00 -3.55 -1.64", "Mo 1.66 -2.60 0.00", "Se 3.20 -3.70 1.65", "Se 3.20 -3.70 -1.65", "Se -3.20 -3.68 1.65", "Se -3.20 -3.68 -1.65", "Se -4.80 -0.92 1.65", "Se -4.80 -0.92 -1.65", "Mo -3.07 -0.16 0.00"]}, "run_times": ["relaxation with r²SCAN+rVV10 in our DFT code (3 atoms): 7 s on 8 vCPUs (AMD EPYC).", "starting structures, relaxed by the learned potential PET-MAD-S 1.6 (74 atoms): 54 s on 4 vCPUs (AMD EPYC).", "r²SCAN+rVV10 relaxations in our DFT code, with searches for lower electronic states, 22 runs (74 to 75 atoms): 849 to 3,543 s each on 16 vCPUs (AMD EPYC, Intel Xeon).", "a search for resting places and paths, by the learned potential PET-MAD-S 1.6 (75 atoms): 174 s on 8 vCPUs (AMD EPYC).", "single points in our DFT code, with searches for lower electronic states, by r²SCAN+rVV10, rev-vdW-DF2, RPBE, 3 runs (1 to 75 atoms): 51 to 1,983 s each on 16 vCPUs (AMD EPYC).", "HSE06+rVV10 single point in our DFT code, started from r²SCAN+rVV10's, with searches for lower electronic states, 2 runs (74 to 75 atoms): 114 to 257 s each on one H100.", "HSE06+rVV10 single point in our DFT code, started from r²SCAN+rVV10's, with searches for lower electronic states (1 atoms): 17 s on one H200.", "r²SCAN+rVV10 relaxation of the solid metal in our DFT code (2 atoms): 22 s on 8 vCPUs (AMD EPYC)."]}